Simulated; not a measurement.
{"material": "amorphous SiO₂/largely crystalline HfO₂ with an oxide layer of Tm", "family": "dipole layers between amorphous silica and largely crystalline hafnia", "design": {"dopant": "Tm", "codopant": null, "share": 50}, "added_cations_1e14_per_cm2": {"Tm": 7.26}, "method": "Learned potentials made this structure. NEP89 quenched the two films, and PET-MAD relaxed them, and then, with every mass set to 25 u, melted the middle of the stack at 5000 K, held it at 3200 K for 4.5 ps, cooled it to 1400 K in 9 ps and then to 100 K, and relaxed it. r²SCAN in our DFT code at 500 eV (PAW, Γ point, dipole correction) then relaxed it for up to 12 steps, towards 0.12 eV/Å. Atoms tagged 0 stayed where the potentials put them, and those tagged 2 moved as one body. The undoped stacks' and crystalline oxides' values were calculated beforehand in our DFT code, with the same PAW files. A threshold shift is the vacuum step of a blank, which is the same stack with a layer of HfO₂, less this stack's. The learned potential is poor for open 4f shells, so it melted Lu in place of Tm, and only the DFT relaxation tells the two apart. There Tm is trivalent, with its 4f electrons held in the core, so their levels are left out of the gap.", "check_against_measurements": "This method missed its check: for six elements, differences between mean shifts were 0.32 V off, where 0.25 was allowed and predicting no change gives 0.44. That supports a large change's direction, and not its size. The other quantities are unchecked. No measured shift was compared for Tm.", "limits": "There is no silicon channel, gate metal or fixed charge, and the layer was put at the interface by hand. The potentials have no explicit long-range electrostatics. PET-MAD's energies favour large dipoles more than r²SCAN's do, so it probably exaggerates differences between layers. The slab's free faces can set its gap. The melt's height is fixed by an assumed volume for each oxide, which the added thickness mostly repeats.", "note": "This is one small glass. Its step scatters from glass to glass by 0.6 to 1.2 V, depending on the layer, so only the mean of many is a prediction. A state's shares are as our DFT code divides it among the atoms, and another division would give other shares.", "caution": "Some of these results are doubtful; see the notes after them.", "zero_of_the_shifts": "The blank only adds HfO₂ to HfO₂, which should shift nothing, yet its vacuum step lies 0.26 ± 0.05 V from that of the stack with no layer, for an unknown cause. So the zero of these shifts is unsure by about that much, and those from the blank were mostly more negative than the measured ones.", "threshold_shift_of_all_cells_V": {"mean": -0.266, "standard_error": 0.083, "cells": 126, "mean_from_the_stack_with_no_layer": -0.01}, "r2SCAN": {"vacuum_step_hafnia_less_silica_eV": -1.519, "slab_gap_eV": 4.045, "highest_filled_state_shares": {"O": 0.95, "Si": 0.01, "Hf": 0.03, "Tm": 0.01}, "lowest_empty_state_shares": {"O": 0.4, "Si": 0.01, "Hf": 0.57, "Tm": 0.02}, "threshold_shift_V": 0.512, "largest_force_left_eV_per_angstrom": 0.115, "dopants": {"Tm": {"effective_coordination_number": 5.17, "oxygen_bond_angstrom": 2.216, "share_of_its_oxygens_on_Si": 0.46, "share_of_its_oxygens_on_Hf": 0.78}}, "Si_O_Si_bridges": 39, "oxygens_on_one_Si": 18, "O_O_bonds": 0}, "structure_from_the_learned_potentials": {"cell_angstrom": [10.5, 10.5, 29.0], "elements": "O Si O Si O O O O O O Si O Si O O O O Si O Si O O O Si O O Si O O O O Si Si Si O O Si O Si O O O O O O O Si Si Si O Si O Si Si O Si O O O O Si O Si Si O O O O O O Si O O Hf O O Hf Hf Hf Hf O Hf O O Hf O Hf Hf Hf Hf O Hf O O O Hf O O Hf Hf O O O O O O O O O O O Hf Hf O O O O O Hf O Hf Hf O Hf Hf O O O Hf O O O O O O O Hf O O O O O O O Tm O Tm O Tm O Tm Tm O Tm O Tm O Tm O O O O O O", "tags": "01110011101001001010010001100110000011100011000111010000011110111111101121121222211212222111122112211222212212121121222121121112222112111112121111111111111111111111", "positions_angstrom": [[3.092, 1.121, 7.534], [0.699, 9.299, 10.221], [5.446, 5.674, 9.507], [7.249, 8.235, 11.034], [2.183, 6.984, 5.743], [3.866, 6.94, 7.784], [10.112, 3.614, 9.874], [10.054, 8.43, 9.444], [0.007, 9.969, 17.277], [9.058, 6.115, 8.452], [9.552, 5.724, 15.729], [5.565, 9.463, 7.376], [1.804, 0.98, 8.5], [0.365, 6.152, 10.514], [3.583, 2.873, 5.72], [0.832, 9.074, 6.382], [7.478, 4.092, 10.232], [8.568, 6.41, 6.942], [1.702, 2.14, 9.575], [7.041, 9.083, 7.938], [3.903, 4.361, 8.017], [1.622, 8.29, 11.07], [1.005, 6.893, 8.055], [4.42, 4.039, 6.503], [9.868, 6.897, 6.052], [5.871, 8.44, 11.912], [2.384, 9.019, 14.156], [9.535, 0.22, 5.374], [8.294, 2.97, 8.003], [0.233, 2.132, 11.892], [0.82, 9.084, 13.761], [8.001, 0.454, 5.906], [0.483, 0.132, 6.108], [3.167, 1.306, 5.929], [6.786, 10.088, 5.168], [8.024, 4.979, 6.319], [1.816, 6.661, 11.138], [4.854, 3.856, 14.074], [6.547, 5.362, 10.636], [7.524, 7.674, 7.184], [7.779, 2.079, 5.728], [0.487, 0.898, 7.555], [7.073, 8.96, 9.564], [5.898, 5.108, 12.077], [7.997, 10.326, 7.435], [5.934, 3.531, 6.71], [3.774, 6.914, 6.139], [8.586, 3.116, 9.604], [0.939, 3.059, 10.661], [1.777, 10.076, 9.309], [7.532, 3.424, 6.651], [3.055, 5.149, 15.482], [3.947, 5.738, 8.89], [5.308, 9.598, 5.779], [4.627, 8.132, 5.428], [0.841, 7.464, 6.531], [4.285, 0.281, 5.362], [5.761, 9.951, 14.203], [8.428, 8.657, 12.034], [10.351, 10.316, 11.152], [9.463, 1.08, 11.63], [4.343, 5.45, 5.675], [10.317, 6.838, 9.163], [5.229, 8.586, 13.387], [7.512, 6.659, 10.742], [10.21, 1.852, 18.533], [2.043, 3.929, 11.343], [2.971, 6.128, 10.107], [8.494, 1.697, 10.491], [1.712, 0.873, 5.297], [10.151, 1.111, 17.116], [2.643, 0.103, 14.535], [3.717, 3.181, 21.825], [6.348, 8.252, 18.662], [2.248, 3.522, 17.961], [8.918, 8.427, 23.78], [3.559, 10.249, 19.732], [10.214, 3.176, 23.408], [2.303, 8.429, 22.307], [4.966, 3.177, 23.409], [6.438, 10.177, 22.017], [1.978, 3.483, 15.958], [7.736, 8.159, 20.213], [8.967, 6.676, 21.822], [9.039, 6.663, 19.74], [8.917, 1.429, 23.779], [10.214, 6.676, 23.407], [10.216, 10.176, 23.408], [7.551, 1.427, 22.304], [7.445, 0.759, 14.763], [2.401, 8.425, 20.001], [6.892, 4.917, 17.94], [7.059, 2.736, 14.669], [8.966, 10.176, 21.822], [3.668, 8.43, 23.783], [5.288, 3.079, 15.828], [6.006, 1.1, 16.336], [3.668, 4.933, 23.784], [2.302, 4.93, 22.308], [3.777, 6.849, 19.754], [0.383, 4.892, 16.247], [0.858, 4.927, 23.83], [3.668, 1.43, 23.782], [8.918, 4.928, 23.78], [1.189, 6.679, 22.019], [8.318, 9.236, 15.057], [8.968, 3.177, 21.821], [6.111, 8.426, 23.828], [9.95, 7.337, 15.976], [6.44, 3.176, 22.019], [7.712, 1.594, 20.142], [4.966, 10.176, 23.409], [8.846, 8.842, 16.895], [7.941, 7.155, 17.912], [6.11, 1.426, 23.83], [5.393, 7.192, 14.311], [1.189, 3.177, 22.02], [1.189, 10.179, 22.02], [7.552, 4.927, 22.304], [0.084, 7.328, 18.672], [2.301, 1.428, 22.308], [4.265, 6.722, 16.072], [10.202, 4.82, 19.675], [7.551, 8.427, 22.304], [6.799, 1.38, 18.35], [2.752, 5.074, 20.082], [4.909, 8.621, 19.939], [3.717, 10.178, 21.824], [4.965, 6.676, 23.408], [6.438, 6.676, 22.017], [3.718, 6.68, 21.824], [7.715, 4.992, 19.932], [7.902, 3.106, 18.092], [0.86, 8.427, 23.832], [8.951, 5.871, 14.182], [2.523, 1.395, 20.192], [9.11, 3.089, 19.689], [5.479, 6.27, 18.791], [3.584, 2.13, 16.044], [0.86, 1.426, 23.832], [7.403, 9.867, 18.021], [6.11, 4.926, 23.83], [5.024, 1.035, 19.178], [2.914, 6.744, 17.848], [9.478, 8.007, 13.681], [8.661, 0.96, 16.437], [3.08, 4.517, 13.062], [2.082, 6.325, 12.672], [1.254, 5.317, 18.404], [5.452, 3.372, 17.996], [6.683, 5.057, 13.988], [0.907, 1.186, 13.914], [3.613, 8.695, 13.154], [3.678, 3.036, 19.465], [5.165, 8.386, 16.944], [4.179, 10.42, 16.087], [2.731, 8.227, 15.576], [1.626, 8.495, 17.66], [0.599, 1.77, 15.975], [8.941, 0.89, 13.179], [1.83, 3.04, 13.995], [8.329, 5.084, 16.538], [2.95, 10.108, 17.816], [5.746, 5.222, 16.161]]}, "structure_after_r2SCAN": {"cell_angstrom": [10.5, 10.5, 29.0], "elements": "O Si O Si O O O O O O Si O Si O O O O Si O Si O O O Si O O Si O O O O Si Si Si O O Si O Si O O O O O O O Si Si Si O Si O Si Si O Si O O O O Si O Si Si O O O O O O Si O O Hf O O Hf Hf Hf Hf O Hf O O Hf O Hf Hf Hf Hf O Hf O O O Hf O O Hf Hf O O O O O O O O O O O Hf Hf O O O O O Hf O Hf Hf O Hf Hf O O O Hf O O O O O O O Hf O O O O O O O Tm O Tm O Tm O Tm Tm O Tm O Tm O Tm O O O O O O", "tags": "01110011101001001010010001100110000011100011000111010000011110111111101121121222211212222111122112211222212212121121222121121112222112111112121111111111111111111111", "positions_angstrom": [[3.092, 1.121, 7.534], [0.709, 9.302, 10.178], [5.456, 5.69, 9.481], [7.274, 8.223, 10.978], [2.183, 6.984, 5.743], [3.866, 6.94, 7.784], [10.106, 3.645, 9.804], [10.046, 8.45, 9.413], [0.007, 9.978, 17.082], [9.058, 6.115, 8.452], [9.555, 5.579, 15.403], [5.565, 9.463, 7.376], [1.804, 0.98, 8.5], [0.338, 6.171, 10.507], [3.583, 2.873, 5.72], [0.832, 9.074, 6.382], [7.474, 4.096, 10.22], [8.568, 6.41, 6.942], [1.708, 2.139, 9.573], [7.041, 9.083, 7.938], [3.903, 4.361, 8.017], [1.606, 8.286, 11.039], [1.005, 6.893, 8.055], [4.42, 4.039, 6.503], [9.868, 6.897, 6.052], [5.874, 8.37, 11.806], [2.427, 9.022, 14.01], [9.535, 0.22, 5.374], [8.294, 2.97, 8.003], [0.209, 2.184, 11.82], [0.861, 9.135, 13.64], [8.001, 0.454, 5.906], [0.483, 0.132, 6.108], [3.167, 1.306, 5.929], [6.786, 10.088, 5.168], [8.024, 4.979, 6.319], [1.794, 6.657, 11.12], [4.884, 3.809, 13.969], [6.565, 5.386, 10.603], [7.524, 7.674, 7.184], [7.779, 2.079, 5.728], [0.487, 0.898, 7.555], [7.082, 8.981, 9.546], [5.91, 5.161, 12.04], [7.997, 10.326, 7.435], [5.934, 3.531, 6.71], [3.774, 6.914, 6.139], [8.582, 3.135, 9.582], [0.919, 3.101, 10.602], [1.804, 10.065, 9.28], [7.532, 3.424, 6.651], [2.968, 5.155, 15.281], [3.947, 5.738, 8.89], [5.308, 9.598, 5.779], [4.627, 8.132, 5.428], [0.841, 7.464, 6.531], [4.285, 0.281, 5.362], [5.815, 9.865, 14.087], [8.428, 8.708, 11.97], [10.408, 10.356, 11.115], [9.469, 1.098, 11.557], [4.343, 5.45, 5.675], [10.306, 6.853, 9.15], [5.245, 8.529, 13.274], [7.568, 6.658, 10.676], [10.28, 1.866, 18.354], [1.997, 4.02, 11.254], [2.985, 6.142, 10.117], [8.493, 1.7, 10.429], [1.712, 0.873, 5.297], [10.158, 1.111, 16.939], [2.731, 0.1, 14.354], [3.764, 3.212, 21.604], [6.373, 8.234, 18.45], [2.311, 3.556, 17.754], [8.964, 8.459, 23.558], [3.691, 10.285, 19.519], [10.261, 3.208, 23.187], [2.35, 8.46, 22.086], [5.013, 3.208, 23.188], [6.485, 10.208, 21.796], [2.0, 3.399, 15.751], [7.774, 8.172, 19.99], [9.013, 6.707, 21.601], [9.043, 6.654, 19.545], [8.964, 1.461, 23.558], [10.261, 6.707, 23.186], [10.262, 10.207, 23.187], [7.598, 1.458, 22.083], [7.504, 0.667, 14.646], [2.434, 8.454, 19.769], [6.932, 4.931, 17.705], [7.073, 2.653, 14.5], [9.013, 10.207, 21.601], [3.715, 8.461, 23.562], [5.316, 2.99, 15.684], [6.048, 1.03, 16.165], [3.715, 4.965, 23.563], [2.349, 4.961, 22.087], [3.804, 6.85, 19.542], [0.297, 4.723, 16.066], [0.905, 4.958, 23.609], [3.715, 1.461, 23.561], [8.965, 4.96, 23.559], [1.236, 6.71, 21.798], [8.49, 9.234, 14.981], [9.015, 3.208, 21.6], [6.158, 8.457, 23.607], [9.949, 7.171, 15.696], [6.486, 3.208, 21.798], [7.797, 1.627, 19.906], [5.012, 10.207, 23.188], [8.99, 8.634, 16.793], [7.906, 6.984, 17.735], [6.157, 1.458, 23.609], [5.369, 7.152, 14.201], [1.236, 3.208, 21.799], [1.236, 10.21, 21.798], [7.599, 4.958, 22.083], [-0.043, 7.447, 18.325], [2.348, 1.46, 22.087], [4.232, 6.676, 15.898], [10.254, 4.889, 19.445], [7.598, 8.459, 22.084], [6.971, 1.369, 18.085], [2.763, 5.09, 19.872], [4.956, 8.594, 19.748], [3.764, 10.209, 21.603], [5.012, 6.707, 23.187], [6.485, 6.708, 21.796], [3.764, 6.711, 21.603], [7.755, 4.991, 19.762], [8.028, 3.2, 17.868], [0.907, 8.458, 23.611], [9.104, 5.733, 13.826], [2.651, 1.434, 19.983], [9.182, 3.132, 19.484], [5.489, 6.227, 18.621], [3.613, 2.079, 15.927], [0.907, 1.458, 23.611], [7.521, 9.764, 17.768], [6.157, 4.957, 23.609], [5.201, 0.916, 18.919], [2.899, 6.753, 17.662], [9.59, 7.94, 13.506], [8.635, 1.111, 16.352], [3.153, 4.547, 12.94], [2.029, 6.348, 12.664], [1.274, 5.325, 18.108], [5.568, 3.288, 17.835], [6.776, 4.924, 13.93], [0.947, 1.114, 13.719], [3.638, 8.66, 13.003], [3.748, 3.086, 19.248], [5.143, 8.348, 16.792], [4.231, 10.369, 15.927], [2.748, 8.257, 15.442], [1.688, 8.58, 17.567], [0.613, 1.725, 15.774], [8.972, 0.881, 13.097], [1.975, 2.94, 13.81], [8.163, 5.078, 16.043], [2.99, 10.181, 17.649], [5.654, 5.155, 16.043]]}, "notes_on_the_results": {"known_limit": "Where our DFT code holds a lanthanide's 4f shell in the core, it uses pslibrary's PAW files with an added f projector. That projector was set by agreement with VASP, so a repeat in VASP isn't wholly independent. "}, "run_times": ["melt and quench of 2 cells with the learned potential PET-MAD, 64 runs (164 atoms): 2,026 to 4,630 s each on 4 vCPUs (AMD EPYC, Intel Xeon).", "r²SCAN relaxation in our DFT code, 127 runs (164 atoms): 117 to 1,345 s each on 16 vCPUs (AMD EPYC, Intel Xeon).", "HSE06 single point in our DFT code, 4 runs (164 atoms): 503 to 930 s each on 16 vCPUs (AMD EPYC, Intel Xeon)."]}